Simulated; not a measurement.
{"formula": "TbO(OH)", "space_group": "P2_1/m", "property": "elastic stiffness", "method": {"name": "r²SCAN, from the stresses under strains of about 1% with the atoms relaxed, at 0 K", "program": "our DFT code", "known_error": "In our tests of r²SCAN on semiconductors and insulators without moments, the bulk modulus was typically 6% from the measured one (167 crystals), and the shear modulus 4%, mostly too high (57)."}, "notes": ["The constants are the independent ones, in Voigt's notation, with x along a and y in the plane of a and b.", "The first three moduli are a polycrystal's, as Hill's means of Reuss's and Voigt's bounds, and they give the sound speeds and the Debye temperature. The hydrostatic bulk modulus is a single crystal's, in the limit of zero pressure. The minimum conductivity is Cahill's estimate of what vibrations alone would carry in the same solid fully disordered, at high temperature, and isn't the crystal's.", "An elastically stable crystal can still have unstable vibrations.", "With 4f held in the core, any softening from those electrons' order or their response to a strain is left out. In our tests on 19 such crystals of trivalent lanthanides, eight of them elements, the bulk modulus was typically 4% from the measured one.", "The remaining notes are on the crystal's structure and ground state.", "Tb is calculated as trivalent, with its 4f electrons held in the core, so their moment and levels are left out. Its PAW file is pslibrary's, regenerated with an added f projector that was set by agreement with VASP.", "Tb's filled 4f level can really lie above the anions' bands, and narrow the gap greatly.", "The gap in r²SCAN is usually too narrow, unless a real 4f level lies inside it."], "values": {"bulk_modulus_GPa": 118, "shear_modulus_GPa": 59.3, "young_modulus_GPa": 152, "poisson_ratio": 0.28, "elastically_stable": true, "elastic_constants_GPa": {"C11": 194, "C12": 80.3, "C13": 91.4, "C22": 192, "C23": 62.5, "C33": 211, "C44": 46.7, "C55": 55.4, "C66": 83.6, "C15": 5.9, "C25": 9.1, "C35": -8.6, "C46": 11.1}, "density_g_per_cm3": 7.11, "hydrostatic_bulk_modulus_GPa": 118, "bulk_modulus_bounds_GPa": [118, 118], "shear_modulus_bounds_GPa": [57.3, 61.3], "universal_anisotropy_index": 0.36, "bulk_over_shear_modulus": 1.99, "young_moduli_along_x_y_z_GPa": [137, 154, 162], "linear_compressibilities_along_x_y_z_per_TPa": [2.57, 3.3, 2.63], "longitudinal_sound_speed_km_per_s": 5.26, "transverse_sound_speed_km_per_s": 2.89, "mean_sound_speed_km_per_s": 3.22, "debye_temperature_K": 428, "minimum_lattice_thermal_conductivity_W_per_m_K": 1.2}, "measured": ["Measured: density 6980 kg/m³ (monoclinic).", "Measured: density 6980 kg/m³, or 6.98 g/cm³ (monoclinic)."], "structure": {"cell": {"a": 4.314, "b": 3.661, "c": 6.001, "beta": 108.97}, "sites": [["Tb", "2e", 0.1668, 0.25, 0.3104], ["O", "2e", 0.7345, 0.25, 0.4508], ["O", "2e", 0.7489, 0.25, 0.9382], ["H", "2e", 0.5196, 0.25, 0.9221]], "relaxed_in": "r²SCAN", "starting_structure": "a calculated one from the Materials Project"}, "ground_state": {"method": "r²SCAN", "program": "our DFT code", "energy_above_hull_meV_per_atom": 0, "magnetic_order_without_4f_moments": "none"}, "run_times": {"this_property": ["Our DFT code, r²SCAN relaxation in a fixed cell for the elastic constants, 9 runs (8 atoms, 210 k-points): from 7 s (4 steps) to 11 s (6 steps) on 16 vCPUs (AMD EPYC), summing to 81 s."]}}